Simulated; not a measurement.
{"formula": "KLiHgTe2", "space_group": "I-4m2", "property": "spin–orbit splittings at the band edges", "method": {"name": "r²SCAN with spin–orbit coupling", "program": "dft", "known_error": "In our tests on 11 semiconductors with no atom heavier than tellurium, r²SCAN's split-off energies were typically 5% under the measured ones (in Carrier and Wei, arXiv:cond-mat/0403409), while its gaps are usually too narrow, and its spin splittings have had only one test against measurement (Sakano et al., arXiv:1205.3005)."}, "notes": ["The bands, and so the gap, were made self-consistent with spin–orbit coupling, with no atom moved.", "The remaining notes are on the crystal's structure and ground state.", "Without spin–orbit coupling, a narrow gap in r²SCAN+rVV10 of a compound of Sb, Te, Hg or Tl can be too wide as well as too narrow.", "With spin–orbit coupling a gap in r²SCAN+rVV10 is usually too narrow, so it needn't be nearer the real one than the gap without."], "structure": {"cell": {"a": 4.499, "c": 15.027}, "sites": [["K", "2a", 0, 0, 0], ["Li", "2c", 0, 0.5, 0.25], ["Hg", "2d", 0, 0.5, 0.75], ["Te", "4e", 0, 0, 0.3674]], "relaxed_in": "r²SCAN+rVV10", "starting_structure": "a calculated one from the Alexandria database"}, "values": {"r²SCAN_gap_without_the_coupling_eV": 1.02, "r²SCAN_gap_with_the_coupling_eV": 0.85, "valence_top_at": "Γ", "conduction_bottom_at": "Γ", "valence_split_off_energy_eV": 0.74, "valence_spin_splitting_meV": 0, "valence_spin_splitting_coefficient_α_eV_Å": 0.09, "conduction_spin_splitting_meV": 0, "conduction_spin_splitting_coefficient_α_eV_Å": 0.29}, "ground_state": {"method": "r²SCAN+rVV10", "program": "dft", "energy_above_hull_meV_per_atom": 0, "magnetic_order": "none"}, "notes_on_the_results": {"notes": ["Without the coupling, the valence edge at Γ has three levels within 226 meV. With it, the second pair of levels there lies 179 meV lower than the first, and the third 846 meV lower. That fits one threefold level which the crystal field has split, with a split-off energy of 736 meV, though the levels' orbitals weren't examined.", "Without the coupling, the conduction edge isn't a threefold level that lies clear of the other bands, so it gets no split-off energy.", "Spins at the valence edge: the band's two branches lie within 1 meV of each other. Near Γ they part by 2αk, with a linear coefficient α of 0.09 eV Å across [0 0 1] and next to nothing along it. The spins turn the opposite way to k as k goes round the point, in Dresselhaus's pattern. Their component along any one axis makes up at most 50% of their squared length, with each direction of k weighted by its splitting squared. Rashba's pattern makes up 0% of the spins' squared length, with the same weights.", "Spins at the conduction edge: the band's two branches lie within 1 meV of each other. Near Γ they part by 2αk, with a linear coefficient α of 0.29 eV Å across [0 0 1] and next to nothing along it. The spins turn the opposite way to k as k goes round the point, in Dresselhaus's pattern. Their component along any one axis makes up at most 50% of their squared length, with each direction of k weighted by its splitting squared. Rashba's pattern makes up 0% of the spins' squared length, with the same weights."]}, "run_times": {"this_property": ["r²SCAN single point, 2 runs (5 atoms): 5 s (75 k-points) and 13 s (243 k-points) on 4 vCPUs (Intel Xeon).", "r²SCAN single point with band energies, 2 runs (5 atoms, 75 k-points): 6 s (bands at 13 k-points) and 16 s (bands at 54 k-points) on 4 vCPUs (Intel Xeon).", "r²SCAN+SOC single point with band energies (5 atoms, 75 k-points, with a search for the band edges over many further k-points): 11 s on 16 vCPUs (Intel Xeon).", "Together these used 5.6 vCPU-minutes."]}}